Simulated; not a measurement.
{"material": "amorphous SiO₂/largely crystalline HfO₂ with an oxide layer of 75% V and 25% Ge", "family": "dipole layers between amorphous silica and largely crystalline hafnia", "design": {"dopant": "Ge", "codopant": "V", "share": 75}, "added_cations_1e14_per_cm2": {"Ge": 1.81, "V": 5.44}, "method": "Learned potentials made this structure. NEP89 quenched the two films, and PET-MAD relaxed them, and then, with every mass set to 25 u, melted the middle of the stack at 5000 K, held it at 3200 K for 4.5 ps, cooled it to 1400 K in 9 ps and then to 100 K, and relaxed it. r²SCAN at 500 eV (PAW, Γ point, dipole correction) then relaxed it for up to 12 steps, towards 0.12 eV/Å. Atoms tagged 0 stayed where the potentials put them, and those tagged 2 moved as one body. The undoped stacks' and crystalline oxides' values were calculated beforehand in the DFT code, with the same PAW files. A threshold shift is the vacuum step of a blank, which is the same stack with a layer of HfO₂, less this stack's.", "check_against_measurements": "This method missed its check: for six elements, differences between mean shifts were 0.32 V off, where 0.25 was allowed and predicting no change gives 0.44. That supports a large change's direction, and not its size. The other quantities are unchecked. No measured shift was compared for Ge. No measured shift was compared for V.", "limits": "There is no silicon channel, gate metal or fixed charge, and the layer was put at the interface by hand. The potentials have no explicit long-range electrostatics. PET-MAD's energies favour large dipoles more than r²SCAN's do, so it probably exaggerates differences between layers. The slab's free faces can set its gap. The melt's height is fixed by an assumed volume for each oxide, which the added thickness mostly repeats.", "note": "This is one small glass. Its step scatters from glass to glass by 0.6 to 1.2 V, depending on the layer, so only the mean of many is a prediction. A state's shares are as the DFT code divides it among the atoms, and another division would give other shares.", "zero_of_the_shifts": "The blank only adds HfO₂ to HfO₂, which should shift nothing, yet its vacuum step lies 0.26 ± 0.05 V from that of the stack with no layer, for an unknown cause. So the zero of these shifts is unsure by about that much, and those from the blank were mostly more negative than the measured ones.", "threshold_shift_of_all_cells_V": {"mean": -0.283, "standard_error": 0.065, "cells": 126, "mean_from_the_stack_with_no_layer": -0.012}, "r2SCAN": {"vacuum_step_hafnia_less_silica_eV": -0.529, "slab_gap_eV": 1.057, "highest_filled_state_shares": {"Si": 0.0, "O": 0.95, "Hf": 0.05, "V": 0.0, "Ge": 0.0}, "lowest_empty_state_shares": {"Si": 0.01, "O": 0.21, "Hf": 0.0, "V": 0.78, "Ge": 0.0}, "threshold_shift_V": -1.072, "largest_force_left_eV_per_angstrom": 0.084, "dopants": {"Ge": {"effective_coordination_number": 3.97, "oxygen_bond_angstrom": 1.758, "share_of_its_oxygens_on_Si": 0.25, "share_of_its_oxygens_on_Hf": 0.62}, "V": {"effective_coordination_number": 3.75, "oxygen_bond_angstrom": 1.722, "share_of_its_oxygens_on_Si": 0.29, "share_of_its_oxygens_on_Hf": 0.43}}, "Si_O_Si_bridges": 43, "oxygens_on_one_Si": 10, "O_O_bonds": 0}, "structure_from_the_learned_potentials": {"cell_angstrom": [10.5, 10.5, 30.0], "elements": "Si Si Si Si O Si O O O O O O O O Si O Si O O O O Si Si O Si O Si Si O Si O Si O O Si O O Si Si O Si O O O Si O Si O O O O O O O O Si O O O Si O O O O O O Si O O O Si O O O O Hf Hf Hf O O Hf O Hf O Hf O O Hf O O Hf Hf O O Hf Hf O O Hf Hf O O O O Hf O O Hf O Hf O O Hf O O O O O O O Hf O O O O Hf Hf O O O O O Hf Hf O O O O O O O O Hf Hf V O O O O O O O Ge V O O O Ge O O O V O O O O V V V O O", "tags": "101101010100101010011001100100000010100100011100110111110010110101011110122222222111122111122121111111221112212121212212111211212211122212122222111111111111111111111111111", "positions_angstrom": [[3.427, 0.955, 13.87], [0.029, 0.477, 6.328], [5.304, 1.314, 11.225], [1.784, 0.681, 9.977], [0.359, 4.674, 5.688], [8.203, 2.428, 11.32], [9.82, 3.483, 7.71], [6.814, 1.672, 11.619], [0.684, 6.24, 7.898], [7.572, 9.712, 12.416], [0.181, 1.954, 5.676], [3.672, 9.9, 7.98], [0.565, 10.138, 9.715], [10.15, 7.222, 5.699], [4.381, 3.927, 9.609], [7.643, 7.976, 5.777], [10.409, 5.898, 9.28], [6.54, 6.491, 7.575], [8.519, 3.264, 5.408], [5.354, 0.045, 10.179], [0.146, 6.12, 14.776], [5.299, 6.483, 8.587], [2.772, 0.63, 7.378], [8.63, 7.963, 14.589], [8.83, 10.159, 11.473], [7.267, 3.893, 7.63], [9.726, 9.904, 8.848], [1.54, 3.672, 10.808], [4.418, 3.445, 8.079], [9.18, 8.419, 6.204], [9.658, 9.838, 5.528], [4.358, 3.107, 6.508], [4.987, 6.878, 5.496], [2.139, 1.494, 8.606], [9.264, 6.483, 14.122], [1.559, 10.446, 6.536], [2.794, 9.94, 13.868], [0.732, 6.16, 6.268], [6.57, 6.749, 5.987], [4.943, 8.013, 9.322], [3.713, 6.039, 6.159], [9.44, 8.628, 7.823], [3.912, 6.239, 7.763], [4.808, 2.663, 10.499], [4.264, 9.528, 9.48], [2.133, 4.374, 14.974], [8.556, 4.02, 8.585], [9.779, 0.637, 7.772], [4.433, 1.08, 12.591], [0.159, 7.159, 10.279], [2.232, 6.563, 5.766], [1.48, 2.014, 10.884], [5.331, 5.277, 9.69], [2.968, 7.34, 14.694], [8.297, 3.027, 9.83], [0.072, 7.696, 11.807], [7.074, 5.351, 5.337], [8.817, 5.601, 8.908], [0.393, 4.504, 10.005], [9.993, 3.36, 6.099], [1.356, 4.134, 12.368], [2.948, 10.088, 10.404], [3.708, 4.437, 5.811], [1.495, 7.846, 12.549], [3.584, 1.677, 6.42], [10.106, 3.177, 14.492], [7.146, 3.866, 6.005], [2.899, 4.262, 10.162], [4.102, 7.986, 12.653], [8.503, 9.884, 9.906], [2.713, 8.384, 13.437], [5.812, 2.971, 5.775], [9.402, 2.844, 19.175], [0.79, 6.587, 24.61], [7.793, 6.586, 24.603], [4.293, 10.468, 23.133], [6.042, 2.632, 24.233], [7.792, 10.469, 23.134], [6.042, 4.103, 22.841], [9.544, 6.631, 22.648], [9.541, 2.632, 24.24], [4.491, 5.263, 20.945], [1.533, 6.237, 16.165], [6.648, 3.124, 19.764], [0.764, 9.21, 18.147], [6.043, 6.63, 22.648], [9.543, 4.103, 22.849], [4.479, 3.952, 19.376], [0.948, 0.205, 20.964], [4.582, 5.383, 13.487], [8.046, 9.503, 19.181], [7.793, 5.217, 23.13], [7.788, 3.78, 24.661], [0.43, 5.51, 20.751], [0.792, 5.219, 23.136], [5.789, 2.948, 16.097], [1.922, 2.517, 16.973], [5.39, 4.863, 16.057], [0.571, 4.21, 19.275], [2.534, 1.735, 20.598], [0.778, 7.937, 16.716], [9.775, 8.141, 19.186], [2.539, 1.383, 22.651], [2.541, 9.356, 22.849], [9.845, 1.302, 20.524], [0.761, 2.708, 20.786], [4.757, 10.14, 17.025], [0.79, 10.47, 23.136], [6.044, 1.38, 22.65], [5.914, 6.647, 20.572], [2.538, 6.634, 22.652], [7.667, 5.484, 21.084], [4.292, 5.218, 23.132], [3.416, 6.004, 17.342], [4.294, 6.584, 24.606], [4.651, 2.662, 17.71], [9.541, 9.354, 22.844], [4.293, 3.777, 24.659], [4.229, 0.176, 20.995], [6.043, 9.352, 22.844], [5.992, 1.341, 20.586], [4.088, 1.5, 15.287], [7.944, 0.407, 20.901], [0.792, 1.337, 24.611], [7.541, 7.952, 20.313], [9.23, 6.591, 20.416], [2.542, 2.631, 24.236], [2.381, 8.699, 19.011], [7.791, 9.028, 24.661], [0.789, 9.029, 24.662], [1.861, 10.495, 16.768], [9.716, 0.136, 18.816], [4.18, 9.44, 19.276], [2.541, 7.882, 24.237], [4.293, 9.026, 24.66], [0.792, 3.78, 24.663], [8.879, 5.28, 18.845], [7.792, 1.337, 24.61], [4.673, 8.107, 20.58], [4.291, 1.335, 24.605], [2.542, 4.104, 22.847], [9.541, 1.383, 22.654], [6.042, 7.88, 24.233], [9.541, 7.881, 24.234], [1.27, 3.42, 13.969], [9.533, 6.686, 12.528], [9.258, 1.212, 11.622], [7.413, 3.311, 17.16], [4.394, 2.602, 20.813], [3.044, 0.851, 18.842], [2.088, 1.901, 13.718], [5.312, 7.913, 17.988], [7.952, 3.776, 18.736], [5.861, 8.988, 16.625], [5.768, 5.52, 18.639], [7.12, 2.642, 14.574], [5.415, 7.321, 15.677], [8.43, 3.629, 14.061], [10.015, 9.201, 11.96], [6.273, 9.52, 14.827], [6.139, 10.422, 19.214], [2.915, 1.29, 17.035], [0.847, 5.139, 17.588], [8.179, 5.326, 14.452], [6.456, 7.303, 13.233], [8.493, 3.65, 12.31], [4.744, 6.882, 13.913], [7.265, 8.665, 13.767], [5.027, 6.186, 17.135], [7.433, 9.255, 17.227], [2.535, 3.623, 19.387]]}, "structure_after_r2SCAN": {"cell_angstrom": [10.5, 10.5, 30.0], "elements": "Si Si Si Si O Si O O O O O O O O Si O Si O O O O Si Si O Si O Si Si O Si O Si O O Si O O Si Si O Si O O O Si O Si O O O O O O O O Si O O O Si O O O O O O Si O O O Si O O O O Hf Hf Hf O O Hf O Hf O Hf O O Hf O O Hf Hf O O Hf Hf O O Hf Hf O O O O Hf O O Hf O Hf O O Hf O O O O O O O Hf O O O O Hf Hf O O O O O Hf Hf O O O O O O O O Hf Hf V O O O O O O O Ge V O O O Ge O O O V O O O O V V V O O", "tags": "101101010100101010011001100100000010100100011100110111110010110101011110122222222111122111122121111111221112212121212212111211212211122212122222111111111111111111111111111", "positions_angstrom": [[3.611, 0.764, 13.858], [0.029, 0.477, 6.328], [5.389, 1.286, 11.188], [1.798, 0.67, 9.975], [0.359, 4.674, 5.688], [8.302, 2.369, 11.296], [9.82, 3.483, 7.71], [6.906, 1.623, 11.559], [0.684, 6.24, 7.898], [7.708, 9.656, 12.479], [0.181, 1.954, 5.676], [3.672, 9.9, 7.98], [0.584, 10.127, 9.693], [10.15, 7.222, 5.699], [4.418, 3.91, 9.613], [7.643, 7.976, 5.777], [10.423, 5.879, 9.284], [6.54, 6.491, 7.575], [8.519, 3.264, 5.408], [5.39, 0.038, 10.12], [0.355, 5.93, 14.809], [5.299, 6.483, 8.587], [2.772, 0.63, 7.378], [8.801, 7.765, 14.605], [8.939, 10.086, 11.503], [7.267, 3.893, 7.63], [9.726, 9.904, 8.848], [1.578, 3.654, 10.808], [4.418, 3.445, 8.079], [9.18, 8.419, 6.204], [9.658, 9.838, 5.528], [4.358, 3.107, 6.508], [4.987, 6.878, 5.496], [2.139, 1.494, 8.606], [9.474, 6.302, 14.157], [1.559, 10.446, 6.536], [2.994, 9.753, 13.823], [0.732, 6.16, 6.268], [6.57, 6.749, 5.987], [4.942, 8.009, 9.312], [3.713, 6.039, 6.159], [9.44, 8.628, 7.823], [3.912, 6.239, 7.763], [4.869, 2.652, 10.503], [4.278, 9.524, 9.468], [2.34, 4.142, 14.971], [8.556, 4.02, 8.585], [9.779, 0.637, 7.772], [4.573, 0.981, 12.564], [0.208, 7.135, 10.274], [2.232, 6.563, 5.766], [1.488, 2.001, 10.876], [5.351, 5.269, 9.681], [3.18, 7.15, 14.666], [8.349, 3.005, 9.818], [0.204, 7.612, 11.826], [7.074, 5.351, 5.337], [8.817, 5.601, 8.908], [0.419, 4.494, 10.028], [9.993, 3.36, 6.099], [1.489, 4.064, 12.391], [2.971, 10.086, 10.397], [3.708, 4.437, 5.811], [1.648, 7.736, 12.527], [3.584, 1.677, 6.42], [10.305, 2.987, 14.465], [7.146, 3.866, 6.005], [2.932, 4.233, 10.152], [4.271, 7.777, 12.608], [8.546, 9.827, 9.944], [2.91, 8.192, 13.411], [5.812, 2.971, 5.775], [9.806, 2.379, 19.153], [1.205, 6.041, 24.615], [8.208, 6.04, 24.608], [4.708, 9.922, 23.137], [6.457, 2.086, 24.238], [8.208, 9.923, 23.139], [6.458, 3.557, 22.845], [9.96, 6.085, 22.652], [9.957, 2.086, 24.244], [4.918, 4.735, 20.97], [1.784, 5.984, 16.182], [7.05, 2.613, 19.74], [1.166, 8.843, 18.262], [6.459, 6.084, 22.652], [9.958, 3.557, 22.854], [4.891, 3.46, 19.404], [1.333, -0.296, 20.923], [4.805, 5.185, 13.484], [8.432, 9.018, 19.166], [8.208, 4.671, 23.135], [8.204, 3.234, 24.665], [0.821, 4.99, 20.698], [1.208, 4.673, 23.14], [6.103, 2.496, 16.106], [2.204, 2.115, 17.099], [5.681, 4.405, 16.04], [1.002, 3.724, 19.217], [2.927, 1.266, 20.637], [1.032, 7.655, 16.774], [10.204, 7.722, 19.276], [2.954, 0.837, 22.655], [2.956, 8.81, 22.854], [10.236, 0.826, 20.53], [1.155, 2.223, 20.769], [5.105, 9.772, 17.043], [1.206, 9.924, 23.141], [6.459, 0.834, 22.655], [6.33, 6.129, 20.593], [2.954, 6.088, 22.657], [8.089, 4.962, 21.081], [4.708, 4.672, 23.136], [3.714, 5.697, 17.184], [4.709, 6.038, 24.611], [4.974, 2.16, 17.711], [9.957, 8.808, 22.849], [4.708, 3.231, 24.663], [4.637, -0.335, 21.004], [6.458, 8.806, 22.848], [6.398, 0.826, 20.599], [4.326, 1.197, 15.272], [8.345, -0.123, 20.898], [1.207, 0.791, 24.616], [7.922, 7.418, 20.227], [9.637, 6.088, 20.406], [2.957, 2.085, 24.241], [2.792, 8.173, 19.007], [8.206, 8.482, 24.665], [1.204, 8.483, 24.666], [2.239, 10.097, 16.792], [10.065, -0.294, 18.802], [4.56, 8.934, 19.316], [2.956, 7.336, 24.242], [4.708, 8.48, 24.665], [1.208, 3.234, 24.668], [9.226, 4.826, 18.802], [8.208, 0.791, 24.614], [5.092, 7.587, 20.574], [4.707, 0.789, 24.61], [2.958, 3.558, 22.852], [9.957, 0.837, 22.658], [6.458, 7.334, 24.238], [9.956, 7.335, 24.238], [1.459, 3.243, 13.942], [9.729, 6.554, 12.563], [9.354, 1.146, 11.605], [7.743, 2.852, 17.148], [4.807, 2.085, 20.811], [3.374, 0.371, 18.882], [2.282, 1.73, 13.705], [5.627, 7.48, 17.931], [8.35, 3.294, 18.713], [6.178, 8.596, 16.638], [6.032, 5.094, 18.607], [7.38, 2.381, 14.511], [5.698, 6.935, 15.619], [8.629, 3.457, 14.047], [10.127, 9.114, 11.973], [6.433, 9.227, 14.832], [6.523, 9.918, 19.22], [3.248, 0.911, 17.098], [1.214, 4.82, 17.6], [8.386, 5.141, 14.476], [6.649, 7.157, 13.118], [8.644, 3.566, 12.3], [4.963, 6.691, 13.882], [7.461, 8.478, 13.742], [5.334, 5.754, 17.071], [7.773, 8.821, 17.199], [2.952, 3.185, 19.422]]}, "run_times": ["melt and quench of 2 cells with the learned potential PET-MAD, 64 runs (171 atoms): 2,425 to 5,981 s each on 4 vCPUs (AMD EPYC, Intel Xeon).", "r²SCAN relaxation, 128 runs (171 atoms): 120 to 1,253 s each on 16 vCPUs (AMD EPYC, Intel Xeon).", "HSE06 single point, 4 runs (171 atoms): 640 to 1,909 s each on 16 vCPUs (AMD EPYC, Intel Xeon)."]}